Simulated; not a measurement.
{"formula": "MgFe2Rh4Al", "space_group": "P4/mmm", "property": "relaxed structure and formation energy", "method": {"name": "r²SCAN", "program": "dft", "known_error": "On magnetic metals in our tests, it missed measured formation enthalpies by 0.08 eV per atom and volumes by 2% on average. Its competing phases and elements may have used one too. Put on one zero, their energies agreed within 0.13 meV per atom in nine of ten, but about one magnetic run in fifty ended in another state."}, "notes": ["A learned potential took the relaxation's first steps, and DFT finished it. No distortion of lower symmetry was looked for, except any that an order of spins or orbitals brings, so the crystal may be unstable against one.", "The hull is built from a list of measured and predicted phases of these elements, in the same method. Most of those were relaxed by a learned potential and then loosely by DFT, which in a few left the potential's cell as it was.", "In our tests the cohesive energies of 22 transition metals missed by 0.4 eV per atom on average, and a compound carries its elements' errors in proportion.", "The states at the Fermi level are averaged over about 0.1 eV.", "A label such as Fe1 counts that element's sites, in the structure's order.", "Our list of phases has no other structure of this formula, so none was compared.", "r²SCAN puts the magnetic metals Cr, Fe and Co too low in energy beside many of their compounds, so one that has been made can seem unstable, most of all where that element is among its competing phases. In our tests, the formation energies of CoSb, Co₂P, Zr₂Co, HfCo₂, FeGe, FeSi and Cr₃Si lay about 0.1 to 0.2 eV per atom above measured ones, but those of Pt's alloys with Cr or Fe (CrPt₃, FePt, FePt₃ and Fe₃Pt) lay about as far below.", "r²SCAN can give a metal moments that are too large, or that the real one lacks, and can choose the wrong order."], "structure": {"cell": {"a": 4.245, "c": 6.023}, "sites": [["Mg", "1a", 0, 0, 0], ["Fe", "1b", 0, 0, 0.5], ["Fe", "1c", 0.5, 0.5, 0], ["Rh", "4i", 0, 0.5, 0.256], ["Al", "1d", 0.5, 0.5, 0.5]], "relaxed_in": "r²SCAN", "before_relaxation": {"source": "a calculated one from the Open Quantum Materials Database", "space_group": "P4/mmm", "cell": {"a": 4.275, "c": 6.053}, "sites": [["Mg", "1a", 0, 0, 0], ["Fe", "1b", 0, 0, 0.5], ["Fe", "1c", 0.5, 0.5, 0], ["Rh", "4i", 0, 0.5, 0.2561], ["Al", "1d", 0.5, 0.5, 0.5]]}}, "values": {"formation_energy_eV_per_atom": -0.597, "energy_above_hull_meV_per_atom": 0, "cohesive_energy_eV_per_atom": 5.15, "band_gap_eV": 0.0, "states_at_fermi_level_per_eV_per_atom": 0.1, "unenhanced_sommerfeld_coefficient_mJ_per_K2_per_mol_of_atoms": 0.23, "density_g_per_cm3": 8.79, "volume_Å3_per_atom": 13.57, "magnetic_order": "ferromagnetic", "kind_of_order_is_decided_in_this_method": true, "net_moment_μB_per_formula_unit": 9.02, "dimensions_of_bonding": 3, "is_polar": false, "nearest_neighbours_Å": {"Fe–Rh": 2.58, "Rh–Al": 2.58, "Mg–Rh": 2.62}, "neighbours": {"Mg": "8 Rh at 2.62 Å and 6 Fe (4 at 3.00 and 2 at 3.01 Å)", "Fe1": "8 Rh at 2.58 Å, 4 Al at 3.00 Å and 2 Mg at 3.01 Å", "Fe2": "8 Rh at 2.62 Å, 4 Mg at 3.00 Å and 2 Al at 3.01 Å", "Rh": "4 Fe (2 at 2.58 and 2 at 2.62 Å), 2 Al at 2.58 Å, 2 Mg at 2.62 Å and 6 Rh (1 at 2.94, 4 at 3.00 and 1 at 3.08 Å)", "Al": "8 Rh at 2.58 Å and 6 Fe (4 at 3.00 and 2 at 3.01 Å)"}, "lowest_mixture_of_other_formulas": [{"formula": "MgFe3Rh4", "space_group": "R-3m", "share_of_atoms": 0.5, "formation_energy_eV_per_atom": -0.345, "structure_is_by_analogy": true}, {"formula": "MgFeRh4Al2", "space_group": "P4/mmm", "share_of_atoms": 0.5, "formation_energy_eV_per_atom": -0.832, "structure_is_from": "OQMD"}], "energy_above_that_mixture_meV_per_atom": -9}, "notes_on_the_results": {"notes": ["The formation energy is relative to hcp Mg, ferromagnetic bcc Fe, fcc Rh and fcc Al.", "The relaxed crystal is itself among the listed phases, one from OQMD.", "Its electrons could fill whole bands, but these overlap the next by at least 1.91 eV."]}, "run_times": {"relaxation_and_ground_state": ["The learned potential PET-OMat, first guess at the structure, which DFT may not use (8 atoms): 14 s on 4 vCPUs (AMD EPYC).", "r²SCAN single point, 11 runs: from 7 s (8 atoms, 392 k-points, light settings) to 34 s (16 atoms, 196 k-points, spin-polarised, light settings) on 4 vCPUs (AMD EPYC), summing to 3.4 min.", "r²SCAN single point, 6 runs (spin-polarised, light settings): from 9 s (16 atoms, 200 k-points) to 31 s (32 atoms, 128 k-points) on 16 vCPUs (AMD EPYC), summing to 1.8 min.", "r²SCAN relaxation, 2 runs (8 atoms, spin-polarised): 15 s (768 k-points, 4 steps) and 17 s (360 k-points, 6 steps) on 16 vCPUs (AMD EPYC).", "r²SCAN single point (8 atoms, 392 k-points, spin-polarised, light settings): 23 s on 4 vCPUs (AMD EPYC).", "r²SCAN single point with band energies (8 atoms, 768 k-points, bands at 207 k-points, spin-polarised): 13 s on 16 vCPUs (AMD EPYC).", "r²SCAN single point with band energies (8 atoms, 768 k-points, bands at 6 k-points, spin-polarised): 25 s on 4 vCPUs (AMD EPYC).", "Together these used 58 vCPU-minutes."]}}